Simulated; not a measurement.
{"title": "Ga(CH₃)₃(g) + H* → Ga(CH₃)₂* + CH₄(g), at a surface Ge atom next to Si on H-covered Si(001)-2×1", "sort": "exchange with a surface group", "process": "epitaxy on Si from the vapour, or its doping, pretreatment or contamination", "equation": "Ga(CH₃)₃(g) + H* → Ga(CH₃)₂* + CH₄(g)", "surface": "H-covered Si(001)-2×1: rows of dimers, eight to a cell. Each dangling bond bears H. The site is the two atoms of one dimer (Ge and Si), which each bear H. The step takes place at the first of those two atoms. In the equation, * marks a group on the surface.", "molecules": ["trimethylgallium"], "series": [{"series": "exchange with a surface group, as the reaction changes (crystal: Si; face: (001)-2×1; cover of the other sites: H; at a surface Ge atom next to Si)", "what_changes": "the reaction", "here": "Ga(CH₃)₃(g) + H* → Ga(CH₃)₂* + CH₄(g)"}, {"series": "exchange with a surface group, as the site's atoms change (reaction: Ga(CH₃)₃(g) + H* → Ga(CH₃)₂* + CH₄(g); crystal: Si; face: (001)-2×1; cover of the other sites: H)", "what_changes": "the site's atoms", "here": "at a surface Ge atom next to Si"}], "method": {"slab": "The slab has 7 atomic layers, and was built at the bulk's r²SCAN+rVV10 lattice constants. Its lowest two layers are held, as is the underside's ending of H. The top's reconstruction and cover were chosen, and weren't tested against others. For this record DFT relaxed all but the 64 held atoms of the slab's 160 (GeSi₁₁₁H₄₈), in a periodic cell of 15.37 by 15.37 Å at 90° (2.36 nm²) that is 27.5 Å high. Any DFT that went into making the slab beforehand, as for its lattice constants, was done in our DFT code, another plane-wave PAW code.", "dft": "Plane-wave PAW DFT in VASP 6.6.1, with a cutoff of 500 eV, the single k-point (0.25, 0.25), Gaussian smearing of 0.02 eV and a dipole correction. Each gas is one molecule in a box, at the same cutoff. The PAW datasets are VASP's C_GW_new, Ga_d, Ge_d, H_GW and Si, whose projectors are applied in real space on slabs. Structures were converged on r²SCAN+rVV10's own forces, to 0.03 eV/Å unless a doubt says otherwise, by our optimiser, in which a learned potential only chooses the next point. Each energy is then a single point from a fresh start, with its total moment held at a whole number. Where a closed shell on a slab had orbitals that polarise easily, or a narrow gap, a start with opposed moments was tried too, and a triplet if that won, if the gap was narrow or, in r²SCAN+rVV10, if one atom had filled and empty levels close together. A molecule with a small gap was tried at other total moments. Other methods began from r²SCAN+rVV10's moments, and on a slab kept an open shell's total. The lowest state is given, and that search can miss a lower one. The values in HSE06-D3(BJ), rev-vdW-DF2 and RPBE are such single points on r²SCAN+rVV10's structures, and not those methods' own minima or saddles. RPBE has no dispersion term, so can put a state that dispersion binds, as it does a large adsorbed molecule, far too high. Short launches in RPBE start each run, seed its spins, and print the charges of r²SCAN+rVV10's orbitals, which they then hold still. Their energies and forces, of which VASP can warn, aren't used.", "search": "Paths were searched with the potential PET-MAD (PET-MAD-S 1.6, learned from r²SCAN without spin), with D3(BJ) added. From 1 choice of reacting atoms it relaxed 112 poses with the bonds half made, tried to climb from 16 of them to saddles, and drove the bonds from 10 other starts, and found 10 paths, repeats included. 2 of the lowest paths were then tried in DFT. The record gives one that runs downhill from the gas if there is one, and otherwise the lowest, preferring those without side reactions. Each saddle has a negative curvature in DFT, and was followed down on both sides. A lower path, or another reaction altogether, may exist. Any barrier between the gas and the path's start wasn't searched for in DFT.", "clusters": "A value “on a cluster” is the slab's in HSE06-D3(BJ), plus the named method's less HSE06-D3(BJ)'s on C3H19GaGeSi3, which is cut from each structure around the reacting atoms, with H on its 8 cut bonds. A gas is its own cluster. Those runs are PySCF's, all-electron and scalar-relativistic (X2C), with density fitting and no counterpoise correction. The functionals are in x2c-TZVPPall with added diffuse functions, and the VV10 and rVV10 terms are evaluated on densities that were converged without them. CCSD(T) is on restricted Hartree–Fock orbitals in x2c-TZVPPall, with a frozen core, and without the empty natural orbitals that MP2 and HSE06 hardly fill. MP2 adds those orbitals and the step to x2c-QZVPPall with diffuse functions, without extrapolating. Whatever the cluster leaves out, such as most of a molecule's binding by dispersion, stays the hybrid's. As a test of the cut, the change from r²SCAN+rVV10 to HSE06-D3(BJ) in the barrier differs by 0.01 eV between cluster and slab, or 1% of that value. In six other cases, ωB97M-V's values on a cluster lay a mean 0.07 eV (6%) from its values on the whole slab in our DFT code, mostly binding more, and 0.19 eV (25%) for one adsorption.", "zero_point_terms": "They are harmonic, from the vibrations of 19 atoms at and around the reacting bonds, with all the others held. Each is for r²SCAN+rVV10's own states, and needn't suit a method whose value is between others. DFT's are from central differences of 0.03 Å, which soften the turning of an X–H, so that a free H₂'s or HF's reads up to about 200i cm⁻¹. "}, "known_errors": ["This sort of step hasn't been checked against measurements. Where 17 of our saddles' energies from the gas were set against experiments, mostly for small molecules on silicon and metals, r²SCAN+rVV10 was off by 0.38 eV on average (70% of their mean size), and too low in 16. On the same structures the error was 0.30 eV (55%) in rev-vdW-DF2, 0.28 eV (51%) in RPBE. These checks, and any counts of repeated searches, are from calculations in our DFT code, another code. On our DFT code's structures for 81 cases, VASP's barriers and energies differed from that code's by a mean 0.016 eV in r²SCAN+rVV10 (1.4% of their mean size), by 0.009 eV or less in HSE06-D3(BJ) and RPBE (under 1%), and by 0.031 eV in rev-vdW-DF2 (3%). In the 38 quickest of 64 cases that were repeated whole, r²SCAN+rVV10's values differed by a median 0.013 eV (1%). But three of those searches ended with another path or site, and had values up to fourfold, or 1.5 eV, apart.", "In 94 random steps of this kind, a second search with two to four times the tries found a path more than 0.1 eV lower, or one with no barrier, in 6, where barriers averaged 1.0 eV. Six slower ones hadn't ended, and neither search can find a mechanism that wasn't among its routes.", "In our DFT code, a finer k-mesh moved barriers and reaction energies by under 0.01 eV on average (under 1%), and by 0.17 eV at most.", "Energies are electronic ones, extrapolated to no smearing, with no zero-point, thermal or entropy terms and no spin–orbit coupling. They hold for this slab and coverage, and the slab's size wasn't varied for this case."], "reacting_bonds": {"site_and_mechanism": "the two bonds swap partners", "bonds_to_form": ["Ga161–Ge11", "C162–H159"], "bonds_to_break": ["Ga161–C162", "Ge11–H159"]}, "outcome": "One saddle was found on the path.", "values": [{"quantity": "barrier", "definition": "The energy of the saddle less that of the path's start.", "eV": {"r²SCAN+rVV10": 0.84, "CCSD(T) on a cluster": 1.09, "HSE06-D3(BJ)": 0.9, "rev-vdW-DF2": 0.8, "RPBE": 0.98, "ωB97M-V on a cluster": 1.14}, "agreement": "The slab's 3 methods with dispersion span 0.10 eV, or 12% of r²SCAN+rVV10's value.", "zero_point_term_to_add_eV": {"r²SCAN+rVV10": -0.01}}, {"quantity": "saddle's energy from the gas", "definition": "The energy of the saddle less that of the reactants apart. It's negative where the saddle lies below the gas's level.", "eV": {"r²SCAN+rVV10": 0.37, "CCSD(T) on a cluster": 0.58, "HSE06-D3(BJ)": 0.36, "rev-vdW-DF2": 0.37, "RPBE": 1.25, "ωB97M-V on a cluster": 0.66}, "agreement": "The slab's 3 methods with dispersion agree on the sign, and span 0.01 eV, or 3% of r²SCAN+rVV10's value. RPBE, without dispersion, has the same sign as r²SCAN+rVV10.", "zero_point_term_to_add_eV": {"r²SCAN+rVV10": 0.02}}, {"quantity": "reverse barrier", "definition": "The energy of the saddle less that of the path's end.", "eV": {"r²SCAN+rVV10": 1.7, "CCSD(T) on a cluster": 1.94, "HSE06-D3(BJ)": 1.78, "rev-vdW-DF2": 1.66, "RPBE": 1.85, "ωB97M-V on a cluster": 1.97}, "agreement": "The slab's 3 methods with dispersion span 0.12 eV, or 7% of r²SCAN+rVV10's value.", "zero_point_term_to_add_eV": {"r²SCAN+rVV10": -0.1}}, {"quantity": "largest rise", "definition": "Each method's own largest rise from one state to a later one, between the reactants and the products, among the states that it calculated. In r²SCAN+rVV10 it's from the path's start to the saddle.", "eV": {"r²SCAN+rVV10": 0.84, "CCSD(T) on a cluster": 1.09, "HSE06-D3(BJ)": 0.9, "rev-vdW-DF2": 0.8, "RPBE": 1.25, "ωB97M-V on a cluster": 1.14}, "agreement": "The slab's 3 methods with dispersion span 0.10 eV, or 12% of r²SCAN+rVV10's value.", "zero_point_term_to_add_eV": {"r²SCAN+rVV10": -0.01}}, {"quantity": "adsorption energy", "definition": "The energy of the path's start less that of the reactants apart. It's negative where the gas binds, before it reacts. Only places near the reacting sites were searched.", "eV": {"r²SCAN+rVV10": -0.46, "CCSD(T) on a cluster": -0.51, "HSE06-D3(BJ)": -0.54, "rev-vdW-DF2": -0.44, "RPBE": 0.27, "ωB97M-V on a cluster": -0.48}, "agreement": "The slab's 3 methods with dispersion agree on the sign, and span 0.10 eV, or 22% of r²SCAN+rVV10's value. RPBE, without dispersion, has the opposite sign to r²SCAN+rVV10.", "zero_point_term_to_add_eV": {"r²SCAN+rVV10": 0.02}}, {"quantity": "reaction energy", "definition": "The energy of the products apart less that of the reactants apart. It's negative where the step releases energy. The surface after was relaxed from this path's end, and may not be in its lowest form.", "eV": {"r²SCAN+rVV10": -1.14, "CCSD(T) on a cluster": -1.19, "HSE06-D3(BJ)": -1.25, "rev-vdW-DF2": -1.15, "RPBE": -0.81, "ωB97M-V on a cluster": -1.14}, "agreement": "The slab's 3 methods with dispersion agree on the sign, and span 0.11 eV, or 10% of r²SCAN+rVV10's value. RPBE, without dispersion, has the same sign as r²SCAN+rVV10.", "zero_point_term_to_add_eV": {"r²SCAN+rVV10": 0.08}}, {"quantity": "reaction energy before anything leaves", "definition": "The energy of the path's end less that of the reactants apart.", "eV": {"r²SCAN+rVV10": -1.33, "CCSD(T) on a cluster": -1.36, "HSE06-D3(BJ)": -1.43, "rev-vdW-DF2": -1.29, "RPBE": -0.6, "ωB97M-V on a cluster": -1.31}, "agreement": "The slab's 3 methods with dispersion agree on the sign, and span 0.14 eV, or 11% of r²SCAN+rVV10's value. RPBE, without dispersion, has the same sign as r²SCAN+rVV10.", "zero_point_term_to_add_eV": {"r²SCAN+rVV10": 0.12}}, {"quantity": "desorption energy of what leaves", "definition": "The energy of the products apart less that of the path's end. It includes the surface's relaxation afterwards, and no barrier to it was searched for.", "eV": {"r²SCAN+rVV10": 0.18, "CCSD(T) on a cluster": 0.17, "HSE06-D3(BJ)": 0.17, "rev-vdW-DF2": 0.14, "RPBE": -0.21, "ωB97M-V on a cluster": 0.18}, "agreement": "The slab's 3 methods with dispersion agree on the sign, and span 0.04 eV, or 22% of r²SCAN+rVV10's value. RPBE, without dispersion, has the opposite sign to r²SCAN+rVV10.", "zero_point_term_to_add_eV": {"r²SCAN+rVV10": -0.04}}], "rate_constants": {"about": "log₁₀ of rates in s⁻¹ over one saddle at one site, by harmonic transition-state theory. Each takes its method's energies, and r²SCAN+rVV10's quantum vibrations of the atoms that the zero-point terms cover, with those under 50 cm⁻¹ raised to that. The spread is that of the methods with dispersion. It isn't the whole error, since tunnelling, other paths, anharmonic motion and the other atoms' entropy are left out. None is given where a barrier is too low for the theory, or from a molecule that the method binds by under 3kT. They haven't been checked against measurements, and aren't rates of growth or etching.", "tables": [{"of": "From the gas over the saddle. It's for a free site and an ideal gas at 1 Torr, and holds while adsorbed molecules mostly desorb again. None is given where they would mostly fill the site.", "rates": [{"celsius": 400, "log10_per_second": {"r²SCAN+rVV10": -2.2, "CCSD(T) on a cluster": -3.8, "HSE06-D3(BJ)": -2.1, "rev-vdW-DF2": -2.2, "RPBE": -8.8, "ωB97M-V on a cluster": -4.4}, "spread_in_decades": 2.3}, {"celsius": 600, "log10_per_second": {"r²SCAN+rVV10": -1.4, "CCSD(T) on a cluster": -2.6, "HSE06-D3(BJ)": -1.3, "rev-vdW-DF2": -1.3, "RPBE": -6.4, "ωB97M-V on a cluster": -3.0}, "spread_in_decades": 1.7}, {"celsius": 800, "log10_per_second": {"r²SCAN+rVV10": -0.8, "CCSD(T) on a cluster": -1.8, "HSE06-D3(BJ)": -0.7, "rev-vdW-DF2": -0.8, "RPBE": -4.9, "ωB97M-V on a cluster": -2.2}, "spread_in_decades": 1.5}, {"celsius": 1000, "log10_per_second": {"r²SCAN+rVV10": -0.4, "CCSD(T) on a cluster": -1.2, "HSE06-D3(BJ)": -0.3, "rev-vdW-DF2": -0.4, "RPBE": -3.9, "ωB97M-V on a cluster": -1.5}, "spread_in_decades": 1.2}]}, {"of": "From the path's start over the saddle. The molecule can desorb instead, so this doesn't rank gases by how readily they react.", "rates": [{"celsius": 400, "log10_per_second": {"r²SCAN+rVV10": 5.9, "CCSD(T) on a cluster": 4.0, "HSE06-D3(BJ)": 5.4, "rev-vdW-DF2": 6.1, "RPBE": null, "ωB97M-V on a cluster": 3.6}, "spread_in_decades": 2.5}, {"celsius": 600, "log10_per_second": {"r²SCAN+rVV10": 7.3, "CCSD(T) on a cluster": 5.9, "HSE06-D3(BJ)": 7.0, "rev-vdW-DF2": 7.5, "RPBE": null, "ωB97M-V on a cluster": 5.5}, "spread_in_decades": 2.0}, {"celsius": 800, "log10_per_second": {"r²SCAN+rVV10": 8.2, "CCSD(T) on a cluster": 7.0, "HSE06-D3(BJ)": 7.9, "rev-vdW-DF2": 8.4, "RPBE": null, "ωB97M-V on a cluster": 6.8}, "spread_in_decades": 1.6}, {"celsius": 1000, "log10_per_second": {"r²SCAN+rVV10": 8.8, "CCSD(T) on a cluster": 7.8, "HSE06-D3(BJ)": 8.6, "rev-vdW-DF2": 9.0, "RPBE": null, "ωB97M-V on a cluster": 7.6}, "spread_in_decades": 1.4}]}]}, "notes": ["HSE06-D3(BJ)'s exact exchange is on VASP's coarser grid (PRECFOCK = Fast). "], "states": {"about": "All of these are r²SCAN+rVV10's, unless a key names another method. An atom's number is its place in the cell, and a bonded neighbour is any atom within about 1.3 times the sum of the covalent radii, which at a saddle can be a mere contact. Energies count from the surface before the step, with any arriving gas far away. An imaginary wavenumber is from DFT's curvature along a direction that the optimiser's model gave, so its size is roughly a lower limit. Stiff vibrations are the harmonic ones above 1300 cm⁻¹, of the atoms around the reacting bonds alone. A slab's gap and edges are those of the whole thin slab at its k-points, surface states and underside included, so they aren't the material's own. Those points omit Γ, so they can overstate even the slab's gap, and serve only to compare states. Where a molecule has no bound empty level, its LUMO is a state of its box. The dipole is the whole cell's, and is positive where its positive end is on top. Bader's charges are left out where their basins were doubtful, and on a slab with covalent bonds between like atoms, where their signs can mislead. Hirshfeld's are on another scale, and are usually several times smaller. ", "in_order": [{"state": "the surface before the step", "is": "a minimum", "lengths_Å": {"Ge11–H159": 1.54}, "stiff_vibrations_per_cm": [2064, 2158], "bonded_neighbours_Å": {"Ge11": "H159 1.54, Si23 2.39, Si27 2.39, Si12 2.45", "H159": "Ge11 1.54"}, "hirshfeld_charges_e": {"Ge11": 0.05, "H159": -0.06}, "gap_eV": {"r²SCAN+rVV10": 1.98, "HSE06-D3(BJ)": 2.42}, "band_edges_from_the_vacuum_eV": {"r²SCAN+rVV10": {"highest_filled": -5.38, "lowest_empty": -3.39}, "HSE06-D3(BJ)": {"highest_filled": -5.61, "lowest_empty": -3.2}}, "dipole_e_Å": 0.21}, {"state": "the arriving gas", "is": "a molecule of GaC₃H₉", "lengths_Å": {"Ga161–C162": 1.96}, "bonded_neighbours_Å": {"Ga161": "C170 1.96, C166 1.96, C162 1.96", "C162": "H165 1.09, H164 1.09, H163 1.10, Ga161 1.96"}, "hirshfeld_charges_e": {"Ga161": 0.48, "C162": -0.25}, "homo_lumo_gap_eV": {"r²SCAN+rVV10": 5.42, "HSE06-D3(BJ)": 6.16}}, {"state": "the path's start", "is": "a minimum", "energy_eV": -0.46, "lengths_Å": {"Ga161–Ge11": 3.51, "C162–H159": 2.8, "Ga161–C162": 1.97, "Ge11–H159": 1.56}, "bonded_neighbours_Å": {"Ge11": "H159 1.56, Si23 2.39, Si27 2.39, Si12 2.44", "H159": "Ge11 1.56", "Ga161": "C170 1.97, C162 1.97, C166 1.98", "C162": "H165 1.09, H164 1.09, H163 1.10, Ga161 1.97"}, "hirshfeld_charges_e": {"Ge11": 0.08, "H159": -0.06, "Ga161": 0.4, "C162": -0.24}, "gap_eV": {"r²SCAN+rVV10": 1.98, "HSE06-D3(BJ)": 2.41}, "dipole_e_Å": 0.09}, {"state": "the saddle", "is": "a saddle", "energy_eV": 0.37, "lengths_Å": {"Ga161–Ge11": 2.75, "C162–H159": 1.58, "Ga161–C162": 2.16, "Ge11–H159": 1.87}, "angles_deg": {"C162–Ga161–Ge11": 89, "H159–Ge11–Ga161": 38, "Ga161–C162–H159": 52, "Ge11–H159–C162": 178}, "imaginary_wavenumber_per_cm": 1060, "bonded_neighbours_Å": {"Ge11": "H159 1.87, Si27 2.41, Si23 2.41, Si12 2.45, Ga161 2.75", "H159": "Ga161 1.71, Ge11 1.87", "Ga161": "H159 1.71, C170 1.95, C166 1.95, C162 2.16, Ge11 2.75", "C162": "H165 1.09, H164 1.09, H163 1.10, Ga161 2.16"}, "hirshfeld_charges_e": {"Ge11": 0.0, "H159": 0.0, "Ga161": 0.37, "C162": -0.18}, "gap_eV": {"r²SCAN+rVV10": 1.97, "HSE06-D3(BJ)": 2.4}, "dipole_e_Å": 0.48}, {"state": "the path's end", "is": "a minimum", "energy_eV": -1.33, "lengths_Å": {"Ga161–Ge11": 2.45, "C162–H159": 1.1, "Ga161–C162": 3.08, "Ge11–H159": 3.35}, "bonded_neighbours_Å": {"Ge11": "Si27 2.40, Si23 2.41, Si12 2.46, Ga161 2.45", "H159": "C162 1.10", "Ga161": "C170 1.96, C166 1.96, Ge11 2.45", "C162": "H165 1.09, H164 1.09, H163 1.09, H159 1.10"}, "hirshfeld_charges_e": {"Ge11": -0.05, "H159": 0.03, "Ga161": 0.37, "C162": -0.15}, "gap_eV": {"r²SCAN+rVV10": 1.98, "HSE06-D3(BJ)": 2.41}, "dipole_e_Å": 0.48}, {"state": "the surface after the step", "is": "a minimum", "lengths_Å": {"Ga161–Ge11": 2.44}, "bonded_neighbours_Å": {"Ge11": "Si27 2.40, Si23 2.41, Si12 2.46, Ga161 2.44", "Ga161": "C170 1.96, C166 1.96, Ge11 2.44"}, "hirshfeld_charges_e": {"Ge11": -0.05, "Ga161": 0.39}, "gap_eV": {"r²SCAN+rVV10": 1.98, "HSE06-D3(BJ)": 2.41}, "band_edges_from_the_vacuum_eV": {"r²SCAN+rVV10": {"highest_filled": -5.2, "lowest_empty": -3.22}, "HSE06-D3(BJ)": {"highest_filled": -5.44, "lowest_empty": -3.03}}, "dipole_e_Å": 0.44}, {"state": "the leaving gas", "is": "a molecule of CH₄", "lengths_Å": {"C162–H159": 1.09}, "bonded_neighbours_Å": {"H159": "C162 1.09", "C162": "H164 1.09, H165 1.09, H163 1.09, H159 1.09"}, "hirshfeld_charges_e": {"H159": 0.04, "C162": -0.16}, "homo_lumo_gap_eV": {"r²SCAN+rVV10": 9.68, "HSE06-D3(BJ)": 10.15}}]}, "structures": {"about": "Positions in Å of the reacting groups and the atoms that hold them, with the vacuum along +z. The slab is periodic in its plane, so two bonded atoms may be printed a cell apart. The minima and saddles are r²SCAN+rVV10's.", "the path's start": "Ge11 8.42 7.68 14.96; Si12 10.86 7.69 14.99; Si23 7.79 5.72 13.74; Si27 7.79 9.65 13.77; H159 7.84 7.59 16.41; Ga161 7.19 8.52 18.14; C162 6.63 6.74 18.79; H163 6.19 6.86 19.79; H164 5.86 6.30 18.15; H165 7.47 6.05 18.87; C166 5.80 9.72 17.41; H167 5.96 10.76 17.72; H168 5.81 9.71 16.32; H169 4.80 9.41 17.73; C170 8.99 9.21 18.55; H171 8.95 9.82 19.46; H172 9.71 8.41 18.71; H173 9.37 9.86 17.75", "the saddle": "Ge11 8.38 7.70 15.09; Si12 10.84 7.68 14.99; Si23 7.80 5.77 13.77; Si27 7.80 9.62 13.76; H159 7.62 7.07 16.69; Ga161 7.54 8.53 17.57; C162 7.02 6.49 18.03; H163 6.68 6.76 19.04; H164 6.16 6.05 17.50; H165 7.82 5.76 18.12; C166 5.89 9.54 17.31; H167 6.01 10.57 17.67; H168 5.62 9.59 16.25; H169 5.06 9.08 17.85; C170 9.23 8.98 18.44; H171 9.04 9.31 19.46; H172 9.90 8.11 18.46; H173 9.74 9.79 17.91", "the path's end": "Ge11 8.37 7.70 15.10; Si12 10.82 7.69 14.98; Si23 7.80 5.77 13.78; Si27 7.80 9.61 13.74; H159 6.18 6.02 17.00; Ga161 7.54 8.14 17.36; C162 5.82 5.66 17.97; H163 5.78 6.47 18.70; H164 4.82 5.26 17.82; H165 6.49 4.88 18.33; C166 6.00 9.34 17.54; H167 6.31 10.24 18.08; H168 5.59 9.65 16.57; H169 5.20 8.86 18.11; C170 8.66 7.56 18.86; H171 8.15 7.68 19.82; H172 8.98 6.53 18.74; H173 9.57 8.18 18.87"}, "run_times": ["relaxations with the learned potential PET-MAD and D3(BJ) (160 atoms): 31 s on 8 vCPUs (AMD EPYC).", "search for the step's paths with the learned potential PET-MAD and D3(BJ) (173 atoms): 1,297 s on 16 vCPUs (AMD EPYC).", "single points of a molecule or a capped cluster in HSE06-D3(BJ), ωB97M-V, r²SCAN+rVV10, in a triple-zeta basis, in PySCF, 7 runs (5 to 27 atoms): 18 to 316 s each on 8 vCPUs (AMD EPYC, Intel Xeon).", "CCSD(T) of a molecule or a capped cluster in a triple-zeta basis, with MP2 in a quadruple-zeta one, in PySCF, 3 runs (5 to 14 atoms): 10 to 116 s each on 8 vCPUs (AMD EPYC, Intel Xeon).", "CCSD(T) of a molecule or a capped cluster in a triple-zeta basis, with MP2 in a quadruple-zeta one, in PySCF, 4 runs (22 to 27 atoms): 573 to 2,702 s each on 16 vCPUs (AMD EPYC)."]}